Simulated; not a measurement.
{"formula": "Pb2SiO4", "space_group": "C2/c", "property": "Bader charges", "method": {"name": "r²SCAN, with Bader's analysis of the density", "program": "our DFT code", "known_error": "In our tests on over 100 crystals, our DFT code's and VASP's mean charges of an element differed by 0.01 e in the median, and by about 0.3 e at most, in perchlorates, where our DFT code's match a calculation with all the electrons."}, "notes": ["Sites are numbered by element in the order of the structure's list, and are given only where an element's atoms differ by 0.05 e or more.", "A Bader charge is not an oxidation state: in a salt it's usually smaller, and in an alloy it also counts how the atoms share the space.", "Our own script averages the atoms' charges, and gives any maximum of the density on a bond between two like atoms of a non-metal or metalloid to those atoms.", "The values leave out spin–orbit coupling.", "The remaining notes are on the crystal's structure and ground state.", "The gap in r²SCAN is typically 20 to 30% too narrow, by our tests.", "With spin–orbit coupling a gap in r²SCAN is usually too narrow, so it needn't be nearer the real one than the gap without."], "caution": "The crystal's structure or ground state is in some doubt; see the notes after the results.", "values": {"mean_charges_e": {"Pb": 1.35, "Si": 3.32, "O": -1.5}, "charges_of_unlike_sites_e": {"O1": -1.7, "O2": -1.71, "O3": -1.71, "O4": -1.54, "O5": -1.54, "O6": -1.55, "O7": -1.55, "O8": -1.21, "O9": -1.22}, "mean_basin_volumes_Å3": {"Pb": 24.0, "Si": 2.8, "O": 15.5}}, "structure": {"cell": {"a": 12.248, "b": 7.605, "c": 19.495, "beta": 96.88}, "sites": [["Pb", "8f", 0.1207, 0.1256, 0.4835], ["Pb", "8f", 0.1243, 0.3761, 0.9912], ["Pb", "8f", 0.1994, 0.1229, 0.1552], ["Pb", "8f", 0.2323, 0.3737, 0.6573], ["Si", "8f", 0.0234, 0.1595, 0.8305], ["Si", "8f", 0.0234, 0.4106, 0.3306], ["O", "4e", 0, 0.343, 0.25], ["O", "4e", 0, 0.9079, 0.25], ["O", "8f", 0.0311, 0.3746, 0.8284], ["O", "8f", 0.0792, 0.3558, 0.1281], ["O", "8f", 0.0795, 0.1059, 0.6286], ["O", "8f", 0.1389, 0.0868, 0.8687], ["O", "8f", 0.1392, 0.3387, 0.3688], ["O", "8f", 0.2031, 0.376, 0.543], ["O", "8f", 0.2047, 0.1265, 0.0427]], "relaxed_in": "r²SCAN", "starting_structure": "a measured one from the Crystallography Open Database"}, "ground_state": {"method": "r²SCAN", "program": "our DFT code", "energy_above_hull_meV_per_atom": 0, "magnetic_order": "none"}, "notes_on_the_results": {"notes": ["The remaining notes are on the crystal's structure and ground state.", "The crystal's relaxation began in space group C2 with 56 atoms in the primitive cell, and ended within 0.03 Å of the higher symmetry of space group C2/c.", "The ground state's band edges weren't searched for again with spin–orbit coupling, so its gap with that may be too wide."]}, "run_times": {"this_property": ["Our DFT code, r²SCAN single point with Bader charges (56 atoms, 42 k-points): 99 s on 16 vCPUs (Intel Xeon)."]}}